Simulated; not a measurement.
{"material": "amorphous SiO₂/largely crystalline HfO₂ with an oxide layer of Pa", "family": "dipole layers between amorphous silica and largely crystalline hafnia", "design": {"dopant": "Pa", "codopant": null, "share": 50}, "added_cations_1e14_per_cm2": {"Pa": 7.26}, "method": "Learned potentials made this structure. NEP89 quenched the two films, and PET-MAD relaxed them, and then, with every mass set to 25 u, melted the middle of the stack at 5000 K, held it at 3200 K for 4.5 ps, cooled it to 1400 K in 9 ps and then to 100 K, and relaxed it. r²SCAN at 500 eV (PAW, Γ point, dipole correction) then relaxed it for up to 12 steps, towards 0.12 eV/Å. Atoms tagged 0 stayed where the potentials put them, and those tagged 2 moved as one body. The undoped stacks' and crystalline oxides' values were calculated beforehand in the DFT code, with the same PAW files. A threshold shift is the vacuum step of a blank, which is the same stack with a layer of HfO₂, less this stack's.", "check_against_measurements": "This method missed its check: for six elements, differences between mean shifts were 0.32 V off, where 0.25 was allowed and predicting no change gives 0.44. That supports a large change's direction, and not its size. The other quantities are unchecked. No measured shift was compared for Pa.", "limits": "There is no silicon channel, gate metal or fixed charge, and the layer was put at the interface by hand. The potentials have no explicit long-range electrostatics. PET-MAD's energies favour large dipoles more than r²SCAN's do, so it probably exaggerates differences between layers. The slab's free faces can set its gap. The melt's height is fixed by an assumed volume for each oxide, which the added thickness mostly repeats.", "note": "This is one small glass. Its step scatters from glass to glass by 0.6 to 1.2 V, depending on the layer, so only the mean of many is a prediction. A state's shares are as the DFT code divides it among the atoms, and another division would give other shares.", "zero_of_the_shifts": "The blank only adds HfO₂ to HfO₂, which should shift nothing, yet its vacuum step lies 0.26 ± 0.05 V from that of the stack with no layer, for an unknown cause. So the zero of these shifts is unsure by about that much, and those from the blank were mostly more negative than the measured ones.", "threshold_shift_of_all_cells_V": {"mean": -0.263, "standard_error": 0.056, "cells": 127, "mean_from_the_stack_with_no_layer": 0.001}, "r2SCAN": {"vacuum_step_hafnia_less_silica_eV": -1.467, "slab_gap_eV": 2.501, "highest_filled_state_shares": {"Si": 0.0, "O": 0.95, "Hf": 0.05, "Pa": 0.0}, "lowest_empty_state_shares": {"Si": 0.0, "O": 0.1, "Hf": 0.0, "Pa": 0.89}, "threshold_shift_V": -0.317, "largest_force_left_eV_per_angstrom": 0.116, "dopants": {"Pa": {"effective_coordination_number": 5.33, "oxygen_bond_angstrom": 2.173, "share_of_its_oxygens_on_Si": 0.52, "share_of_its_oxygens_on_Hf": 0.23}}, "Si_O_Si_bridges": 39, "oxygens_on_one_Si": 18, "O_O_bonds": 0}, "structure_from_the_learned_potentials": {"cell_angstrom": [10.5, 10.5, 30.0], "elements": "Si Si Si O O Si O Si O O O O O Si O Si O Si O O O Si O O Si O O O O O Si Si Si O Si Si O Si O O O O Si O Si O O O O O Si Si O O O Si Si O O O Si O O Si O O O O O O O O O O Hf O Hf Hf Hf O O Hf O O O O O O Hf Hf O Hf Hf O O Hf Hf O O Hf Hf Hf O O O Hf O Hf O Hf Hf O O O O O Hf O O Hf O O O O O O O O O O Hf O O O O O Hf O O Hf O O O Hf O Pa O O O O O Pa O O Pa O O O O Pa Pa Pa O O O O Pa O O O O Pa", "tags": "0111111110000101010111011111001000110011111001111100000000010000100101112111222211211221122121221212212121112212111211221111212112112221212222211111111111111111111111111111", "positions_angstrom": [[6.223, 4.49, 6.606], [5.752, 4.31, 9.593], [8.213, 2.742, 10.614], [3.143, 1.045, 12.828], [8.465, 2.268, 12.131], [2.653, 4.308, 10.168], [1.301, 4.619, 9.302], [2.33, 6.938, 11.716], [0.741, 6.718, 11.952], [4.187, 0.811, 5.956], [7.568, 8.087, 6.058], [6.368, 3.982, 8.134], [7.666, 4.291, 5.858], [7.503, 7.42, 12.803], [9.73, 7.758, 7.539], [2.766, 1.431, 11.314], [4.166, 2.169, 8.15], [9.282, 8.55, 17.085], [9.373, 4.705, 7.793], [5.055, 8.258, 10.844], [2.248, 8.733, 16.256], [2.954, 5.534, 14.114], [4.89, 8.663, 6.411], [10.372, 9.074, 11.299], [10.44, 8.002, 12.54], [7.428, 7.396, 11.162], [9.079, 7.449, 13.163], [6.814, 10.285, 10.861], [3.679, 10.112, 8.249], [10.27, 10.38, 7.266], [7.459, 0.123, 9.423], [9.988, 9.17, 8.28], [6.169, 7.696, 6.866], [6.127, 0.39, 8.431], [6.194, 7.399, 10.067], [1.411, 2.327, 16.854], [9.416, 6.224, 5.509], [9.2, 7.764, 6.004], [9.489, 3.63, 10.108], [6.837, 6.184, 13.623], [1.408, 5.242, 14.413], [2.897, 5.74, 10.845], [1.253, 9.397, 10.479], [8.571, 9.499, 8.957], [10.389, 3.931, 8.805], [3.759, 4.167, 13.663], [8.246, 1.523, 9.54], [6.737, 3.466, 10.575], [2.44, 8.449, 11.08], [10.412, 1.013, 14.092], [9.216, 4.729, 6.163], [3.746, 9.859, 6.629], [6.428, 7.874, 8.49], [5.076, 3.48, 6.001], [2.205, 9.547, 6.089], [0.645, 10.102, 5.933], [0.906, 2.618, 6.264], [0.977, 9.071, 8.9], [0.717, 1.18, 5.461], [4.161, 4.011, 9.651], [3.995, 2.358, 6.53], [5.842, 6.102, 6.568], [2.51, 2.918, 6.138], [4.596, 0.791, 8.912], [4.196, 0.986, 10.488], [0.59, 2.769, 7.884], [10.373, 3.712, 5.587], [1.648, 0.446, 10.684], [10.183, 8.895, 5.238], [5.815, 5.859, 9.938], [3.138, 6.808, 13.1], [9.771, 5.625, 19.149], [9.791, 4.648, 22.94], [3.08, 4.391, 19.797], [7.831, 4.9, 18.925], [3.766, 1.887, 18.951], [1.042, 0.513, 23.233], [6.291, 8.422, 24.33], [2.787, 3.175, 24.332], [6.291, 9.896, 22.941], [6.102, 3.741, 19.049], [9.794, 2.053, 20.662], [6.29, 1.923, 22.747], [1.12, 0.802, 20.949], [2.34, 2.962, 11.049], [4.539, 1.879, 24.705], [1.041, 1.884, 24.705], [4.481, 0.73, 21.102], [6.337, 2.328, 20.63], [9.791, 3.177, 24.332], [2.792, 9.898, 22.946], [9.772, 7.192, 20.538], [6.288, 3.174, 24.332], [5.214, 1.05, 15.984], [1.041, 7.132, 24.706], [9.794, 8.426, 24.334], [4.564, 10.48, 19.168], [2.791, 1.926, 22.747], [7.827, 9.275, 17.479], [4.54, 0.512, 23.232], [4.538, 5.76, 23.225], [7.806, 10.056, 19.435], [6.294, 7.172, 22.743], [5.957, 7.42, 15.986], [8.037, 1.879, 24.703], [0.884, 10.077, 19.281], [4.487, 6.765, 20.958], [2.989, 2.537, 20.745], [8.042, 7.129, 24.699], [1.04, 5.765, 23.229], [6.404, 7.338, 20.618], [1.037, 4.326, 24.759], [8.232, 3.282, 20.298], [0.81, 3.275, 20.204], [9.136, 7.18, 16.275], [4.539, 4.32, 24.753], [1.274, 4.964, 19.038], [6.862, 8.803, 13.398], [9.797, 1.928, 22.749], [2.792, 8.424, 24.332], [7.944, 0.835, 21.155], [6.402, 0.999, 19.04], [4.491, 9.462, 14.3], [9.59, 0.63, 19.235], [8.039, 4.321, 24.754], [8.032, 5.987, 21.112], [9.793, 9.898, 22.945], [8.238, 8.532, 20.681], [2.298, 6.796, 18.888], [6.29, 4.646, 22.94], [2.606, 7.57, 20.679], [2.159, 3.527, 17.65], [4.542, 7.127, 24.699], [2.79, 7.175, 22.745], [9.801, 7.178, 22.746], [10.028, 8.506, 18.587], [8.04, 5.76, 23.228], [0.783, 8.606, 20.773], [2.788, 4.648, 22.944], [8.04, 0.51, 23.232], [4.543, 9.569, 24.757], [8.039, 9.57, 24.758], [1.043, 9.574, 24.762], [4.27, 3.824, 18.233], [4.751, 3.727, 16.286], [6.131, 9.618, 15.667], [7.889, 4.734, 16.872], [2.877, 9.326, 19.457], [3.789, 6.072, 15.39], [2.326, 1.841, 15.55], [1.09, 6.058, 21.047], [5.235, 9.901, 12.269], [9.121, 4.251, 14.223], [1.31, 0.901, 17.687], [1.211, 10.273, 15.034], [4.707, 3.287, 21.284], [0.827, 8.701, 13.691], [5.917, 9.135, 19.882], [0.99, 5.731, 17.097], [10.164, 5.21, 15.716], [8.487, 2.181, 14.252], [4.457, 2.328, 14.583], [6.55, 3.419, 14.53], [10.487, 2.971, 16.348], [4.566, 5.833, 17.852], [7.801, 0.548, 15.196], [6.216, 5.362, 15.5], [5.852, 1.113, 13.255], [10.104, 9.642, 16.217], [6.854, 6.556, 18.872], [4.764, 9.341, 17.412], [3.566, 7.422, 17.105]]}, "structure_after_r2SCAN": {"cell_angstrom": [10.5, 10.5, 30.0], "elements": "Si Si Si O O Si O Si O O O O O Si O Si O Si O O O Si O O Si O O O O O Si Si Si O Si Si O Si O O O O Si O Si O O O O O Si Si O O O Si Si O O O Si O O Si O O O O O O O O O O Hf O Hf Hf Hf O O Hf O O O O O O Hf Hf O Hf Hf O O Hf Hf O O Hf Hf Hf O O O Hf O Hf O Hf Hf O O O O O Hf O O Hf O O O O O O O O O O Hf O O O O O Hf O O Hf O O O Hf O Pa O O O O O Pa O O Pa O O O O Pa Pa Pa O O O O Pa O O O O Pa", "tags": "0111111110000101010111011111001000110011111001111100000000010000100101112111222211211221122121221212212121112212111211221111212112112221212222211111111111111111111111111111", "positions_angstrom": [[6.223, 4.49, 6.606], [5.8, 4.318, 9.608], [8.236, 2.748, 10.622], [3.126, 0.895, 12.754], [8.603, 2.386, 12.149], [2.691, 4.372, 10.181], [1.31, 4.582, 9.34], [2.524, 7.133, 11.628], [0.976, 6.985, 12.093], [4.187, 0.811, 5.956], [7.568, 8.087, 6.058], [6.368, 3.982, 8.134], [7.666, 4.291, 5.858], [7.756, 7.622, 12.659], [9.73, 7.758, 7.539], [2.82, 1.482, 11.279], [4.166, 2.169, 8.15], [9.961, 9.069, 16.918], [9.373, 4.705, 7.793], [5.208, 8.225, 10.894], [2.704, 9.179, 16.194], [3.571, 5.816, 13.918], [4.89, 8.663, 6.411], [10.54, 9.306, 11.319], [10.691, 8.313, 12.599], [7.671, 7.511, 11.034], [9.286, 7.809, 13.157], [6.792, 10.319, 10.848], [3.679, 10.112, 8.249], [10.27, 10.38, 7.266], [7.463, 0.133, 9.418], [9.988, 9.17, 8.28], [6.169, 7.696, 6.866], [6.127, 0.39, 8.431], [6.332, 7.398, 10.066], [2.079, 2.788, 16.736], [9.416, 6.224, 5.509], [9.2, 7.764, 6.004], [9.475, 3.667, 10.097], [7.164, 6.338, 13.452], [2.047, 5.511, 14.334], [2.887, 5.852, 10.769], [1.356, 9.55, 10.392], [8.571, 9.499, 8.957], [10.389, 3.931, 8.805], [4.359, 4.456, 13.469], [8.281, 1.514, 9.569], [6.726, 3.395, 10.586], [2.595, 8.636, 10.953], [10.984, 1.51, 13.978], [9.216, 4.729, 6.163], [3.746, 9.859, 6.629], [6.428, 7.874, 8.49], [5.076, 3.48, 6.001], [2.205, 9.547, 6.089], [0.645, 10.102, 5.933], [0.906, 2.618, 6.264], [0.977, 9.071, 8.9], [0.717, 1.18, 5.461], [4.193, 4.104, 9.628], [3.995, 2.358, 6.53], [5.842, 6.102, 6.568], [2.51, 2.918, 6.138], [4.596, 0.791, 8.912], [4.257, 1.012, 10.496], [0.59, 2.769, 7.884], [10.373, 3.712, 5.587], [1.71, 0.622, 10.479], [10.183, 8.895, 5.238], [6.008, 5.838, 10.027], [3.55, 7.081, 12.87], [10.466, 6.129, 18.914], [10.483, 5.162, 22.749], [3.755, 4.868, 19.628], [8.514, 5.39, 18.807], [4.471, 2.356, 18.758], [1.734, 1.027, 23.042], [6.983, 8.935, 24.139], [3.479, 3.689, 24.141], [6.983, 10.409, 22.75], [6.805, 4.192, 18.816], [10.472, 2.551, 20.481], [6.982, 2.437, 22.556], [1.807, 1.315, 20.78], [2.489, 3.054, 11.159], [5.231, 2.392, 24.514], [1.733, 2.397, 24.514], [5.182, 1.217, 20.885], [7.003, 2.783, 20.424], [10.483, 3.691, 24.142], [3.484, 10.412, 22.756], [10.462, 7.695, 20.35], [6.98, 3.688, 24.141], [5.762, 1.329, 15.914], [1.733, 7.645, 24.515], [10.486, 8.94, 24.143], [5.254, 10.936, 18.932], [3.483, 2.439, 22.556], [8.469, 9.715, 17.282], [5.232, 1.025, 23.041], [5.23, 6.274, 23.035], [8.499, 10.54, 19.254], [6.986, 7.686, 22.552], [6.715, 7.772, 15.778], [8.729, 2.392, 24.512], [1.571, 10.567, 19.133], [5.174, 7.236, 20.798], [3.668, 2.989, 20.554], [8.734, 7.642, 24.508], [1.732, 6.279, 23.038], [7.076, 7.84, 20.435], [1.729, 4.839, 24.568], [8.91, 3.771, 20.135], [1.471, 3.773, 19.993], [9.937, 7.676, 16.121], [5.231, 4.834, 24.562], [1.963, 5.464, 18.869], [7.004, 8.965, 13.224], [10.489, 2.442, 22.558], [3.484, 8.938, 24.141], [8.618, 1.32, 20.958], [7.091, 1.457, 18.817], [4.814, 9.614, 14.403], [10.277, 1.118, 19.066], [8.731, 4.835, 24.564], [8.731, 6.475, 20.905], [10.485, 10.412, 22.754], [8.921, 9.017, 20.494], [3.066, 7.271, 18.716], [6.982, 5.159, 22.749], [3.307, 8.078, 20.505], [2.854, 3.995, 17.485], [5.234, 7.64, 24.508], [3.482, 7.689, 22.554], [10.493, 7.691, 22.555], [10.696, 9.013, 18.418], [8.732, 6.274, 23.037], [1.465, 9.093, 20.609], [3.48, 5.162, 22.753], [8.732, 1.024, 23.041], [5.235, 10.082, 24.566], [8.731, 10.084, 24.567], [1.735, 10.088, 24.571], [4.939, 4.308, 18.097], [5.316, 4.07, 16.107], [6.708, 9.948, 15.498], [8.56, 5.245, 16.73], [3.56, 9.84, 19.349], [4.484, 6.471, 15.092], [2.919, 2.262, 15.394], [1.786, 6.558, 20.838], [5.251, 9.912, 12.266], [9.715, 4.62, 14.212], [2.015, 1.389, 17.585], [1.824, 10.695, 14.822], [5.393, 3.762, 21.057], [1.118, 9.056, 13.688], [6.602, 9.636, 19.718], [1.806, 6.246, 16.883], [10.828, 5.666, 15.645], [9.105, 2.573, 14.19], [5.072, 2.662, 14.489], [7.15, 3.62, 14.481], [11.132, 3.467, 16.33], [5.244, 6.254, 17.485], [8.269, 0.799, 14.828], [6.793, 5.72, 15.449], [5.887, 1.218, 13.14], [10.728, 10.233, 16.086], [7.477, 7.005, 18.719], [5.381, 9.596, 17.274], [4.061, 7.825, 16.823]]}, "run_times": ["melt and quench of 2 cells with the learned potential PET-MAD, 64 runs (172 atoms): 2,159 to 5,336 s each on 4 vCPUs (AMD EPYC, Intel Xeon).", "r²SCAN relaxation, 128 runs (172 atoms): 265 to 5,356 s each on 16 vCPUs (AMD EPYC, Intel Xeon).", "HSE06 single point, 4 runs (172 atoms): 489 to 1,378 s each on 16 vCPUs (AMD EPYC, Intel Xeon)."]}